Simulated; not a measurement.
{"formula": "NbVO4", "space_group": "P2_1/c", "property": "effective masses", "method": {"name": "r²SCAN+U without spin–orbit coupling or phonons, as the bare bands' conductivity masses, averaged over each edge's carriers at 300 K", "program": "The DFT code and BoltzTraP2 26.3.1"}, "notes": ["A carrier's mass is the harmonic mean over directions.", "The distance to the next band is the least at one k-point, among the states within 0.1 eV of the edge.", "The moments are held in their order, which a real crystal may have lost at 300 K. Another order, even of nearly the same energy, can halve or double a heavy mass.", "These masses can depend strongly on the U, and with the same U two codes differed by a quarter in one of our tests. Real carriers in such a crystal may hop as small polarons, which are left out.", "The remaining notes are on the crystal's structure and ground state.", "In our tests on oxides, the gap in r²SCAN with a U missed measured ones by 0.5 eV on average, and was about as often too wide as too narrow.", "r²SCAN+U can choose the wrong magnetic order, or give one to a crystal that really has none.", "With a U, an order of the d orbitals can distort a crystal far more than it really does."], "caution": "Some of these results are doubtful; see the notes after them.", "values": {"electron_mass_mₑ": 8.6, "electron_masses_by_direction_mₑ": {"at 38° from the normal to the bc plane": 6.6, "along b": 7.6, "at 38° from c": 16}, "electron_density_of_states_mass_mₑ": 11, "effective_density_of_conduction_states_at_300_K_per_cm3": 9.2e+20, "distance_to_the_next_conduction_band_of_its_spin_eV": 0.0, "hole_mass_mₑ": 14, "hole_masses_by_direction_mₑ": {"normal to the ab plane": 11, "along b": 14, "along a": 16}, "hole_density_of_states_mass_mₑ": 13, "effective_density_of_valence_states_at_300_K_per_cm3": 1.2e+21, "distance_to_the_next_valence_band_of_its_spin_eV": 0.0}, "structure": {"cell": {"a": 4.9, "b": 4.533, "c": 11.703, "beta": 90.09}, "sites": [["Nb", "4e", 0.2459, 0.0044, 0.3275], ["V", "4e", 0.2524, 0.0005, 0.0654], ["O", "4e", 0.0723, 0.7428, 0.691], ["O", "4e", 0.0869, 0.735, 0.4375], ["O", "4e", 0.4183, 0.2476, 0.4377], ["O", "4e", 0.4249, 0.2166, 0.192]], "relaxed_in": "r²SCAN+U (U = 1 eV on V)", "starting_structure": "a calculated one from the Materials Project"}, "ground_state": {"method": "r²SCAN+U", "program": "dft", "energy_above_hull_meV_per_atom": 19, "magnetic_order": "antiferromagnetic"}, "notes_on_the_results": {"notes": ["The gap of these bands, 1.26 eV, is well under HSE06's, 2.50, but HSE06 can overstate the gaps of such compounds, so either may be the nearer.", "The magnetic cell is twice as large as the crystal's primitive cell. That folds the bands, so the next band can be the same one, brought from another wavevector.", "A check of the slopes at some points suggests that the interpolation makes the electrons about 10% too heavy.", "The remaining notes are on the crystal's structure and ground state.", "The crystal's relaxation began in space group Pbcn with 24 atoms in the primitive cell, and didn't keep that symmetry.", "The crystal lies 19 meV per atom above another structure of this formula, one from OQMD in space group C2/m.", "Against the structure on which the magnetic orders were first compared, the lowest one's relaxation shifts atoms by up to 0.06 Å."], "on_the_method": {"known_error": "We have no test on magnets or on bands as narrow as its electrons' and holes', whose masses depend strongly on the functional and the U, and whose real carriers often hop as small polarons."}}, "run_times": {"this_property": ["r²SCAN+U single point with band energies, 7 runs (48 atoms, 96 k-points, spin-polarised): from 50 s (bands at 2 k-points) to 11 min (bands at 320 k-points) on 16 vCPUs (AMD EPYC), summing to 32 min.", "BoltzTraP2, band interpolation and Boltzmann transport (48 atoms, 28 bands, 499 irreducible k-points): 25 s on 4 vCPUs (Intel Xeon).", "Together these used 8.4 vCPU-hours."]}}